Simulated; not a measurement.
{"material": "amorphous Sb₂₃Si₁₅Se₅₄S₈", "family": "infrared chalcogenide glasses", "design": {"base": "Se", "second": "Sb", "second_percent": 23, "third": "Si", "third_percent": 15, "fourth": "S", "fourth_percent": 8}, "nominal_atomic_percent": {"S": 8.0, "Sb": 23.0, "Se": 54.0, "Si": 15.0}, "method": "One cell of this glass, which learned potentials quenched from the melt and DFT then relaxed. One cell's values scatter about the glass's. The melts were cooled under a load, which was chosen to bring six trial glasses near their measured densities. So fast a quench leaves more disorder than a real glass has, and the composition may really crystallise or unmix. VASP then calculated the cells in r²SCAN+rVV10 at one k-point, without spin. A cell counts as relaxed if no force is over 0.15 eV/Å. A learned potential proposes how the ions follow a strain or a field, and directions in which it slides are pinned. That can leave one cell's modulus a fifth too high. The moduli are Voigt's averages, an upper bound. Neighbours are counted within 0.4 Å of the sum of their covalent radii but not across four-membered rings, and their means are over the atoms. The mean bond length averages each kind of bond's median. The formation energy is from the elements' crystals and molecules, whose runs had their own cutoff and k-meshes, with no correction. The electrons' responses are plain r²SCAN's. The spectrum is of independent electrons on a finer mesh, with the empty bands raised by HSE06's shift. Tauc's line is fitted where α is 100,000 to 400,000 per cm. The index is at 1550 nm, from that spectrum alone. The index leaves out the defects' absorption, below the Tauc gap or under 0.25 eV in r²SCAN. A nearly gapless cell's index can be a fifth from the others'.", "check_against_measurements": {"summary": "Against measurements on chalcogenide films and glasses, this method's mean error, and its root-mean-square error in a change, were: density 3% low and 4% (32 cases, and 1 with no value); Young's modulus 14% low and 20% (32 cases); index 7% high and 11% (18 cases); dielectric constant κ 4% high and 24% (8 cases, and 2 with no value); Tauc gap 22% low and 29% (27 cases). Over amorphous materials of all sorts, they were 1% high and 2% for 50 bond lengths, and 1% high and 13% for 53 coordination numbers. Between like materials the Tauc gap did no better than predicting no change. There were too few cases to judge dielectric constant κ. No formation energy or thermal conductivity was compared.", "properties": {"density": {"bar": "met", "least_change_taken_as_resolved": "10%"}, "Young's modulus": {"bar": "missed, with an error in a change of 20%, against a bar of 13% and 44% for predicting no change", "least_change_taken_as_resolved": "22%"}, "refractive index": {"bar": "missed, with an error in a change of 11%, against a bar of 3.5% and 22% for predicting no change", "least_change_taken_as_resolved": "13%"}, "mean bond length": {"bar": "missed, with an error in a change of 2.7% among films, against a bar of 2% and 22% for predicting no change", "least_change_taken_as_resolved": "4%"}, "mean coordination number": {"bar": "missed, with an error in a change of 13% (15% among films), against a bar of 10% and 69% for predicting no change", "least_change_taken_as_resolved": "17%"}}, "failed": {"Tauc gap, between like materials": "an error in a change of 29%, against a bar of 9% and 24% for predicting no change"}}, "atoms_in_the_cell": {"S": 8, "Sb": 24, "Se": 55, "Si": 15}, "density_g_per_cm3": 4.175, "youngs_modulus_gpa": 13.435, "mean_coordination": 2.529, "mean_bond_length_angstrom": 2.453, "formation_energy_ev_per_atom": -0.3, "static_dielectric_constant": 10.126, "refractive_index": 2.562, "tauc_gap_ev": 1.917, "bulk_modulus_gpa": 11.319, "shear_modulus_gpa": 5.159, "electronic_dielectric_constant": 6.459, "hse06_gap_between_levels_at_gamma_ev": 1.181, "failures": [], "structure_from_the_learned_potential": {"cubic_cell_side_angstrom": 14.657, "positions_angstrom": {"S": [[6.777, 13.638, 4.179], [9.489, 5.082, 3.434], [9.463, 11.203, 14.542], [10.495, 11.141, 9.766], [4.95, 7.354, 12.928], [13.294, 6.118, 13.63], [11.713, 10.415, 2.315], [3.525, 2.929, 0.121]], "Sb": [[6.538, 3.55, 5.982], [5.025, 5.375, 4.362], [3.139, 13.189, 7.137], [7.827, 5.059, 14.016], [11.085, 6.92, 3.003], [12.271, 0.706, 8.256], [13.73, 14.389, 0.709], [4.212, 8.629, 2.128], [7.116, 10.824, 13.927], [5.595, 11.791, 10.731], [10.102, 2.429, 13.231], [0.134, 3.254, 9.756], [5.014, 11.177, 4.694], [2.536, 2.103, 10.756], [1.238, 10.657, 4.251], [2.311, 13.313, 12.712], [0.339, 5.566, 4.535], [12.724, 10.159, 10.153], [13.443, 12.141, 6.86], [0.729, 8.231, 1.155], [10.942, 12.037, 4.044], [11.757, 3.418, 5.452], [3.105, 3.738, 7.278], [9.806, 9.929, 7.786]], "Se": [[6.107, 12.26, 1.184], [3.821, 11.169, 12.548], [10.038, 4.212, 0.419], [13.979, 12.466, 10.484], [0.446, 1.363, 13.745], [6.09, 4.768, 1.371], [3.022, 12.863, 4.381], [1.262, 8.678, 12.336], [10.624, 0.152, 10.221], [1.36, 1.174, 2.644], [0.488, 11.979, 14.029], [2.742, 6.621, 1.427], [9.958, 8.087, 5.041], [7.485, 9.122, 10.773], [0.945, 10.673, 6.866], [8.209, 2.191, 4.476], [3.427, 14.021, 0.282], [4.588, 1.861, 3.431], [12.098, 9.938, 6.483], [12.003, 13.82, 13.476], [8.379, 5.155, 6.838], [14.203, 2.448, 5.119], [12.651, 5.875, 5.601], [13.498, 12.94, 4.374], [4.353, 3.451, 9.53], [14.52, 8.121, 3.665], [12.301, 1.716, 1.807], [11.349, 3.759, 11.327], [3.371, 9.005, 4.664], [10.253, 7.456, 8.661], [2.393, 10.273, 1.278], [10.158, 7.236, 12.389], [9.803, 13.818, 2.349], [1.196, 1.06, 8.772], [7.21, 5.731, 10.357], [9.367, 7.849, 1.165], [4.758, 11.147, 7.276], [1.979, 5.337, 12.274], [7.557, 1.659, 8.901], [7.389, 12.805, 12.276], [12.385, 10.091, 12.718], [6.977, 1.147, 1.046], [4.252, 6.001, 6.791], [7.658, 12.901, 8.252], [3.932, 7.741, 9.779], [4.51, 14.047, 9.953], [7.607, 2.862, 12.661], [4.873, 0.438, 6.605], [10.376, 14.612, 6.619], [11.797, 3.253, 8.027], [13.421, 6.566, 10.324], [6.643, 7.386, 4.321], [1.068, 5.046, 8.161], [8.366, 10.572, 3.421], [14.292, 4.704, 2.168]], "Si": [[5.27, 2.654, 1.372], [13.335, 12.157, 12.649], [9.112, 0.009, 8.531], [8.894, 7.31, 10.465], [5.869, 7.481, 10.957], [9.745, 9.997, 1.595], [6.123, 14.621, 8.413], [2.221, 1.269, 0.497], [14.153, 2.524, 2.823], [3.072, 7.306, 11.856], [7.853, 12.646, 2.596], [0.119, 6.669, 12.173], [11.939, 5.849, 11.948], [6.704, 0.991, 3.326], [8.559, 6.313, 4.908]]}}, "structure_relaxed_by_dft": {"cubic_cell_side_angstrom": 14.674, "positions_angstrom": {"S": [[6.488, 13.542, 3.953], [9.592, 5.064, 3.303], [9.641, 11.211, 14.575], [10.497, 11.034, 9.738], [5.004, 7.437, 12.769], [13.343, 6.263, 13.612], [11.712, 10.439, 2.454], [3.492, 2.925, 0.048]], "Sb": [[6.669, 3.387, 5.786], [5.073, 5.215, 4.232], [2.838, 13.407, 7.062], [7.916, 5.055, 14.012], [11.228, 6.919, 2.997], [12.284, 0.798, 8.192], [13.832, 14.311, 0.719], [4.197, 9.149, 2.912], [7.369, 10.792, 13.766], [5.799, 11.99, 10.704], [10.124, 2.359, 13.186], [0.132, 3.404, 9.735], [5.223, 10.094, 5.946], [2.492, 2.128, 10.792], [1.181, 10.954, 4.624], [2.437, 13.284, 12.79], [0.301, 5.6, 4.404], [12.775, 10.113, 10.108], [13.091, 12.297, 6.992], [0.933, 8.414, 1.331], [10.76, 12.054, 4.119], [11.667, 3.474, 5.48], [3.149, 3.693, 7.28], [9.806, 9.806, 7.759]], "Se": [[6.137, 12.178, 0.901], [4.038, 11.254, 12.566], [10.097, 4.094, 0.394], [14.014, 12.431, 10.491], [0.42, 1.343, 13.773], [6.075, 4.755, 1.235], [2.946, 12.839, 4.54], [1.316, 8.774, 12.154], [10.647, 0.082, 10.106], [1.345, 1.259, 2.689], [0.593, 11.85, 13.998], [3.028, 7.015, 1.689], [9.922, 8.1, 4.935], [7.543, 9.101, 10.565], [0.743, 11.178, 7.279], [8.278, 2.062, 4.185], [3.353, 14.024, 0.436], [4.604, 1.862, 3.333], [12.111, 9.921, 6.514], [12.094, 13.7, 13.546], [8.447, 5.059, 6.666], [14.074, 2.399, 5.141], [12.649, 5.911, 5.58], [13.215, 13.102, 4.513], [4.366, 3.417, 9.562], [14.474, 8.1, 3.697], [12.285, 1.526, 1.788], [11.577, 3.699, 11.409], [2.952, 8.888, 5.275], [10.34, 7.345, 8.586], [2.336, 10.635, 1.85], [10.155, 7.172, 12.29], [9.682, 13.747, 2.352], [1.11, 1.138, 8.82], [7.197, 5.702, 10.22], [9.589, 7.833, 1.062], [4.224, 11.336, 7.922], [2.022, 5.437, 12.295], [7.605, 1.758, 8.782], [7.74, 12.823, 12.225], [12.434, 10.022, 12.683], [6.869, 1.058, 0.854], [4.468, 5.851, 6.719], [7.647, 13.001, 8.164], [3.947, 7.73, 9.622], [4.799, 14.352, 10.257], [7.675, 2.932, 12.545], [4.863, 0.475, 6.595], [10.372, 0.137, 6.511], [11.73, 3.345, 8.062], [13.462, 6.58, 10.298], [6.664, 7.242, 4.073], [1.166, 5.123, 8.115], [8.232, 10.477, 3.292], [14.076, 4.635, 2.137]], "Si": [[5.256, 2.634, 1.256], [13.425, 12.068, 12.66], [9.111, 0.082, 8.422], [8.909, 7.244, 10.342], [5.889, 7.493, 10.794], [9.808, 9.982, 1.602], [6.103, 0.058, 8.404], [2.183, 1.292, 0.525], [14.063, 2.468, 2.842], [3.114, 7.374, 11.733], [7.702, 12.559, 2.491], [0.163, 6.767, 12.145], [12.013, 5.856, 11.947], [6.673, 0.853, 3.15], [8.605, 6.262, 4.754]]}}, "run_times": ["melt and quench on a learned NEP in LAMMPS, and an anneal on PET-MAD-S 1.6, 6 runs (98 to 102 atoms): 1,489 to 1,732 s each on 4 vCPUs (AMD EPYC).", "r²SCAN+rVV10 relaxation in VASP, 6 runs (98 to 102 atoms): 1,494 to 3,577 s each on 16 vCPUs (AMD EPYC).", "r²SCAN response to a field in VASP, 4 runs (98 to 102 atoms): 1,871 to 2,769 s each on 16 vCPUs (AMD EPYC).", "r²SCAN+rVV10 force constants in VASP, 4 runs (98 to 102 atoms): 557 to 1,052 s each on 16 vCPUs (AMD EPYC).", "r²SCAN+rVV10 elastic constants in VASP, 6 runs (98 to 102 atoms): 995 to 1,427 s each on 16 vCPUs (AMD EPYC).", "HSE06 levels in VASP, 4 runs (98 to 102 atoms): 200 to 344 s each on 16 vCPUs (AMD EPYC, Intel Xeon).", "r²SCAN optical spectrum in VASP, 4 runs (98 to 102 atoms): 370 to 1,138 s each on 16 vCPUs (AMD EPYC, Intel Xeon)."]}